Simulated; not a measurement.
{"formula": "BaGdAgSeS2", "space_group": "Cmcm", "property": "electric field gradients and quadrupole couplings", "method": {"name": "r²SCAN+rVV10", "program": "dft", "known_error": "In our tests on 74 crystals, none a known magnet or with a U, 83 quadrupole couplings lay typically 10% from the measured ones, but small ones can be far off, and in four salts with nearly degenerate d orbitals Fe's Mössbauer splittings were mostly 1.6 to 3 times too large."}, "notes": ["The gradients are for atoms at rest. Vzz is the tensor's principal value of largest size. A coupling is the size of eQVzz/h, for the isotope's tabulated quadrupole moment Q (Stone, IAEA, INDC(NDS)-0833, 2021).", "Spin–orbit coupling is left out, which can move the gradients at and beside Gd. In our tests it moved some heavy elements' by next to nothing, and Bi's in Bi₂Se₃ by over half.", "The gradient at Gd is less sure than the known error says: in our tests on three metals, Gd's was 0.4 to 1.6 times the measured one.", "The gradients are those of the magnetic state, whose order, uneven filling of the orbitals or slight distortion can give a site a gradient or an asymmetry that the structure's symmetry forbids. Where it makes a site's atoms differ, the largest is given. An NQR line leaves out the hyperfine field of that order, which would split it.", "The remaining notes are on the crystal's structure and ground state.", "The gap in r²SCAN+rVV10 is typically 20 to 30% too narrow, by our tests.", "r²SCAN+rVV10 can choose the wrong magnetic order, or give one to a crystal that really has none."], "caution": "Some of these results are doubtful; see the notes after them.", "values": {"sites": {"Ag": {"Vzz_1e21_V_per_m2": 3.91, "asymmetry": 0.85}, "Ba": {"Vzz_1e21_V_per_m2": 1.78, "asymmetry": 0.49, "isotope": "137Ba", "quadrupole_coupling_size_MHz": 10.2, "highest_NQR_line_MHz": 5.28}, "Gd": {"Vzz_1e21_V_per_m2": 6.33, "asymmetry": 0.47, "isotope": "155Gd", "quadrupole_coupling_size_MHz": 194, "highest_NQR_line_MHz": 101}, "Se": {"Vzz_1e21_V_per_m2": -8.92, "asymmetry": 0.07}, "S": {"Vzz_1e21_V_per_m2": 5.27, "asymmetry": 0.22, "Vzz_axis": "towards a neighbouring Ag", "isotope": "33S", "quadrupole_coupling_size_MHz": 8.85, "highest_NQR_line_MHz": 4.46}}}, "structure": {"cell": {"a": 4.16, "b": 13.892, "c": 10.605}, "sites": [["Ag", "4c", 0, 0.4692, 0.25], ["Ba", "4c", 0, 0.7577, 0.25], ["Gd", "4a", 0, 0, 0], ["Se", "4c", 0, 0.0845, 0.25], ["S", "8f", 0, 0.3682, 0.0548]], "relaxed_in": "r²SCAN+rVV10", "starting_structure": "a calculated one from the Open Quantum Materials Database"}, "ground_state": {"method": "r²SCAN+rVV10", "program": "dft", "energy_above_hull_meV_per_atom": 27, "magnetic_order": "antiferromagnetic"}, "notes_on_the_results": {"notes": ["By Löwdin's projections, S's p orbital along the axis of Vzz holds 1.57 electrons, and the two across it 1.63 each on average. These counts move charge from anions to cations, so they compare only between sites with like neighbours, and to about 0.03 electron. In our tests an imbalance of under 0.2 electron followed the gradient poorly.", "Where the asymmetry is near 1, Vzz's sign and axis say little."]}, "run_times": {"this_property": ["r²SCAN+rVV10 single point with electric field gradients (24 atoms, 72 k-points, spin-polarised): 1.7 min on 16 vCPUs (Intel Xeon).", "r²SCAN+rVV10 single point (24 atoms, 72 k-points, spin-polarised): 3.4 min on 16 vCPUs (Intel Xeon).", "Together these used 81 vCPU-minutes."]}}